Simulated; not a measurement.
{"formula": "Rb3AcBi2S6", "space_group": "C2/m", "property": "Bader charges", "method": {"name": "r²SCAN+rVV10, with Bader's analysis of the density", "program": "our DFT code", "known_error": "In our tests on over 100 crystals, our DFT code's and VASP's mean charges of an element differed by 0.01 e in the median, and by about 0.3 e at most, in perchlorates, where our DFT code's match a calculation with all the electrons."}, "notes": ["A Bader charge is not an oxidation state: in a salt it's usually smaller, and in an alloy it also counts how the atoms share the space.", "Our own script averages the atoms' charges, and gives any maximum of the density on a bond between two like atoms of a non-metal or metalloid to those atoms.", "The values leave out spin–orbit coupling.", "The remaining notes are on the crystal's structure and ground state.", "Without spin–orbit coupling, the gap in r²SCAN+rVV10 of a compound of Pb, Bi or Po can be far wider than the real one, as it is in PbTe and Bi₂Te₃.", "With spin–orbit coupling a gap in r²SCAN+rVV10 is usually too narrow, so it needn't be nearer the real one than the gap without."], "values": {"mean_charges_e": {"Rb": 0.8, "Bi": 1.37, "Ac": 2.06, "S": -1.2}, "mean_basin_volumes_Å3": {"Rb": 28.1, "Bi": 22.7, "Ac": 25.0, "S": 33.6}}, "structure": {"cell": {"a": 7.329, "b": 12.695, "c": 8.039, "beta": 107.72}, "sites": [["Rb", "2a", 0, 0, 0], ["Rb", "4g", 0, 0.3343, 0], ["Bi", "4h", 0, 0.1667, 0.5], ["Ac", "2d", 0, 0.5, 0.5], ["S", "4i", 0.2223, 0, 0.7043], ["S", "8j", 0.2412, 0.327, 0.7045]], "relaxed_in": "r²SCAN+rVV10", "starting_structure": "a calculated one from the Alexandria database"}, "ground_state": {"method": "r²SCAN+rVV10", "program": "our DFT code", "energy_above_hull_meV_per_atom": 0, "magnetic_order": "none"}, "run_times": {"this_property": ["Our DFT code, r²SCAN+rVV10 single point with Bader charges (12 atoms, 108 k-points): 11 s on 16 vCPUs (AMD EPYC)."]}}